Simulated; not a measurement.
{"formula": "Zn4Ga5Al2", "space_group": "Immm", "property": "Bader charges", "method": {"name": "r²SCAN, with Bader's analysis of the density", "program": "our DFT code", "known_error": "In our tests on over 100 crystals, our DFT code's and VASP's mean charges of an element differed by 0.01 e in the median, and by about 0.3 e at most, in perchlorates, where our DFT code's match a calculation with all the electrons."}, "notes": ["Sites are numbered by element in the order of the structure's list, and are given only where an element's atoms differ by 0.05 e or more.", "A Bader charge is not an oxidation state: in a salt it's usually smaller, and in an alloy it also counts how the atoms share the space.", "Our own script averages the atoms' charges, and gives any maximum of the density on a bond between two like atoms of a non-metal or metalloid to those atoms.", "Electrons between the atoms, as in an electride, count as an atom's unless the density has a maximum there."], "structure": {"cell": {"a": 3.268, "b": 8.081, "c": 13.996}, "sites": [["Zn", "4g", 0, 0.2653, 0], ["Zn", "4i", 0, 0, 0.4146], ["Ga", "2b", 0, 0.5, 0.5], ["Ga", "8l", 0, 0.3326, 0.1947], ["Al", "4i", 0, 0, 0.1542]], "relaxed_in": "r²SCAN", "starting_structure": "a calculated one from the Alexandria database"}, "values": {"mean_charges_e": {"Zn": 0.03, "Ga": -0.37, "Al": 0.86}, "charges_of_unlike_sites_e": {"Zn1": 0.1, "Zn2": -0.04, "Ga1": -0.73, "Ga2": -0.27}, "mean_basin_volumes_Å3": {"Zn": 15.4, "Ga": 19.0, "Al": 14.1}}, "ground_state": {"method": "r²SCAN", "program": "our DFT code", "energy_above_hull_meV_per_atom": 122, "magnetic_order": "none"}, "run_times": {"this_property": ["Our DFT code, r²SCAN single point with Bader charges (11 atoms, 480 k-points): 62 s on 4 vCPUs (Intel Xeon)."]}}